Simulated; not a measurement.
{"formula": "CsMgAsO4·6H2O", "space_group": "F-43m", "property": "second-order optical susceptibility", "method": {"name": "r²SCAN perturbation theory to third order, for the electrons at low frequency with the ions held", "program": "The DFT code, with our own scripts for the figures over directions", "known_error": "In our tests on 17 crystals with gaps over 1.5 eV in r²SCAN, a main entry was typically 15% from the one measured with infrared light and at worst 3 times it, in NaNO₂, and small entries were far rougher."}, "notes": ["The response has local fields but no excitons, and keeps r²SCAN's own gap, which is about 5.0 eV on its k-mesh, though a mesh can miss the band edges.", "d is half of χ⁽²⁾, in Voigt's notation with x, y and z along a, b and c. Symmetry, and Kleinman's at low frequency, gives the entries that aren't listed, and all change sign in the inverted crystal.", "A powder's d is Kurtz and Perry's root mean square over orientations, which ignores phase matching. The largest d is a size, without its sign.", "Miller's ratio is the powder's d over the cube of the mean linear susceptibility.", "The groups that contain hydrogen are held in one orientation here. In a real crystal such groups often turn or are disordered, which can average their share of the effect away.", "A direction in square brackets is a lattice vector's.", "The remaining notes are on the crystal's structure and ground state.", "The gap in r²SCAN is typically 20 to 30% too narrow, by our tests."], "caution": "Some of these results are doubtful; see the notes after them.", "values": {"powder_d_pm_per_V": 0.74, "largest_d_with_pump_and_harmonic_polarised_alike_pm_per_V": 1.01, "light_polarised_for_that_d": "along [111]", "d_pm_per_V": {"d14": 0.87}, "refractive_index": 1.517, "miller_ratio_pm_per_V": 0.336}, "structure": {"cell": {"a": 10.169}, "sites": [["Cs", "4a", 0, 0, 0], ["Mg", "4c", 0.25, 0.25, 0.25], ["H", "48h", 0.1938, 0.1938, 0.5102], ["As", "4b", 0.5, 0.5, 0.5], ["O", "16e", 0.5961, 0.5961, 0.5961], ["O", "24g", 0.0462, 0.25, 0.25]], "relaxed_in": "r²SCAN", "starting_structure": "a measured one from the Crystallography Open Database"}, "ground_state": {"method": "r²SCAN", "program": "dft", "energy_above_hull_meV_per_atom": 0, "magnetic_order": "none"}, "notes_on_the_results": {"notes": ["A vibration at Γ is imaginary, at 43i cm⁻¹, so in r²SCAN the crystal would distort, unless zero-point motion or heat holds it. The values are for the structure as it stands."]}, "run_times": {"this_property": ["r²SCAN DFPT Raman tensors and χ⁽²⁾ with their ground state (25 atoms, 3×3×3 k-mesh, further k-points of its own for the field's response): 20 s on 16 vCPUs (AMD EPYC)."]}}